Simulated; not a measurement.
{"fragment": "Hf(NH3)Br", "formula": "HfH3NBr", "face": "HfN(100)", "about": "Part of a network of reactions for the thermal atomic layer deposition of HfN on itself. The slab was cut from the crystal at rev-vdW-DF2's lattice (a = 4.529 Å), and is 6.9 Å thick, with its lowest 50% of atoms held and Hf and N outermost. In rev-vdW-DF2 it had the lowest surface energy of 6 endings with the film's own formula, of 6 low-index faces that aren't polar, each in its smallest cell. In rev-vdW-DF2's tests of this slab with Cl, CO and an adatom, a finer k-mesh than the energies' moved an energy of adsorption by up to 0.02 eV (1.1%), a wider cell (where the site was the same) by 0.01 eV (0.6%), and more held layers by 0.07 eV (3.0%), where the percentages are of those energies' mean size. Its low work function can bring the program's warning of density in the vacuum, but 7.5 Å more vacuum moved the energies of NH₃, NH₂ and Br by at most 0.001 eV (0.1% of their binding). Vibrations are taken on a rigid slab, so by the reduced mass the stretch of a bond to one of its N, other than H's, can be a quarter or more too low.", "method": "Plane-wave PAW DFT. rev-vdW-DF2 made the structures and vibrations, from starts that learned potentials proposed, and r²SCAN+rVV10, optB88-vdW and RPBE are single points on those structures. optB88-vdW is close kin to rev-vdW-DF2, so their agreement shows little, and RPBE has no dispersion, so it binds large fragments too weakly. A star marks what is adsorbed. Each fragment is alone in its cell on a clean face, where a film that grows is crowded and rough. Energies are electronic, with no zero-point energy unless they say so. The slab is Hf40N40, with its lowest 40 atoms held, in a cell of 1.03 nm² by 27.5 Å, with a dipole correction. Its k-mesh is 2×2 shifted for structures and 3×3 for energies, which are extrapolated from a Gaussian smearing of 0.2 eV. Each energy had a search for lower electronic states. rev-vdW-DF2's also tested for a magnet, and the other methods have spin only where it found one. Free molecules and solids were relaxed in rev-vdW-DF2 too, in cells and meshes of their own, and each method has one cutoff for them and the slab. Atoms count as bonded within 1.22 times the sum of their covalent radii plus 0.1 Å, and hollows of different stacking aren't told apart. Wavenumbers are with the slab held still, so by the reduced mass the stretch of a bond to one of its atoms is too low, by up to about half where that atom is much the lighter.", "search": "The learned potential PET-MAD relaxed 112 starts, which were made by docking it at random sites. It then tried 64 changes to the lowest. Another learned potential relaxed 144 more starts. DFT relaxed 3 of the proposed structures.", "known_errors": ["Against 9 binding energies of H, O and small molecules on Ru, Rh and Ir, derived from measurements, the mean absolute error was 0.33 eV (29% of the mean size) in rev-vdW-DF2, 0.49 (43%) in r²SCAN+rVV10, 0.33 (29%) in optB88-vdW and 0.29 (25%) in RPBE. In rev-vdW-DF2, all of them were too strong. RPBE's error is mostly that of NH₃ and two alkanes, which it binds too weakly or not at all. In rev-vdW-DF2, 7 differences between them of over 0.2 eV (0.61 on average) were 25% off, and 100% had the right sign. So rev-vdW-DF2 missed our pass mark (0.2 eV and 25%, with differences under 50% off and 85% right in sign). Trends between faces are barely tested. No measured case had a halogen, a precursor or a large ligand, or was on Mo or a compound.", "In all 26 whole reactions that were checked against tabulated enthalpies (of metal halides, carbonyls and RuO₄), all four methods put the way from the gaseous precursor to the film too far uphill, by a mean 1.6 to 1.9 eV a molecule (47% to 57% of the mean size). Their spread doesn't show this error, and how it's shared among the steps is unknown.", "A random 75 early fragments were searched again, about three times as hard and from another seed. In rev-vdW-DF2 that found a state over 0.1 eV lower (3% of a mean formation energy) in 6 of them, by at most 0.8 eV. The larger ones among them had had about 50 to 65 starts on PET-MAD, where later ones have 112."], "first_starts_that_became_something_else_on_PET-MAD": {"HfBr* + NH3*": 3}, "formation_energy_eV": {"reaction": "Hf(solid) + HBr(g) + NH3(g) → Hf(NH3)Br* + 0.5 H2(g)", "rev-vdW-DF2": -1.99, "r²SCAN+rVV10": -2.43, "optB88-vdW": -2.21, "RPBE": -1.22, "range": "1.21 eV, 62% of their mean size (0.44 eV without RPBE)", "signs": "agree"}, "in_rev-vdW-DF2": {"bonded": "Hf to 4 Hf and 1 N; Br to 1 Hf", "bonds_to_the_slab_Å": {"Hf1–N(s)": [2.11], "Hf1–Hf(s)": [3.08, 3.11, 3.11, 3.15], "Br2–Hf(s)": [2.86]}, "own_bonds_Å": {"Hf1–Br2": 2.66, "Hf1–N3": 2.37, "N3–H4": 1.03, "N3–H5": 1.03, "N3–H6": 1.03}, "bader_charge_e": 0.07, "bader_charges_e": {"Hf1": 0.8, "Br2": -0.72, "N3": -1.13, "H4": 0.37, "H5": 0.37, "H6": 0.37}, "work_function_eV": {"clean": 2.87, "with_it": 2.29}, "d_band_centre_of_the_bonded_atoms_when_clean_eV": 1.45, "moment_of_the_cell_μB": 0.93, "largest_move_of_a_slab_atom_Å": 0.12, "wavenumbers_cm-1": "36 43 53 69 74 83 95 143 168 311 441 493 1147 1574 1579 3293 3404 3407", "structure_Å": "Hf1 0.00 0.00 2.05; Br2 1.13 2.28 2.81; N3 -0.39 -0.78 4.25; H4 -0.06 -0.18 5.02; H5 0.05 -1.70 4.34; H6 -1.40 -0.92 4.36; Hf(s) 1.06 2.11 -0.04; Hf(s) 2.08 -0.99 -0.04; Hf(s) -2.04 1.07 -0.03; Hf(s) -1.02 -2.03 -0.04; N(s) 0.02 0.04 -0.06"}, "run_times": ["a search for a fragment's poses with the learned potential PET-MAD (86 atoms): 510 s on 16 vCPUs (AMD EPYC).", "relaxations with a learned potential, and not DFT (86 atoms): 26 s on one shared H100.", "rev-vdW-DF2 relaxation of a slab, 4 runs (80 to 86 atoms): 41 to 1,842 s each on 16 vCPUs (AMD EPYC, Intel Xeon).", "rev-vdW-DF2 single point on a slab, with a search for lower electronic states, 3 runs (80 to 86 atoms): 36 to 1,082 s each on 16 vCPUs (AMD EPYC, Intel Xeon).", "r²SCAN+rVV10 single point on a slab, with a search for lower electronic states, 2 runs (80 to 86 atoms): 328 to 1,810 s each on 16 vCPUs (Intel Xeon).", "optB88-vdW single point on a slab, with a search for lower electronic states, 2 runs (80 to 86 atoms): 99 to 548 s each on 16 vCPUs (AMD EPYC, Intel Xeon).", "RPBE single point on a slab, with a search for lower electronic states, 2 runs (80 to 86 atoms): 116 to 370 s each on 16 vCPUs (AMD EPYC, Intel Xeon).", "rev-vdW-DF2 force constants of an adsorbate by finite differences in the DFT code (86 atoms): 1,469 s on 16 vCPUs (Intel Xeon)."]}